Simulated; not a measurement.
{"series": "Core levels after a step on several surfaces: first InMe₃ binds at X–H and loses Me as CH₄; and in this step the grafted group loses Me as CH₄ to another X–H", "what_changes": "the surface", "about": "These values are gathered from the members' own records, and the series may have further members that aren't given here. A pair of members is compared in the methods that have both. The methods disagree on it if two put it in opposite orders, each by more than any stated margin, and it's otherwise too close to tell if one is within that margin. Signs are counted likewise. A percentage is null where the mean size is within the margin. Agreement between methods doesn't show that they're right.", "quantities": [{"quantity": "In 3d5/2 binding energy from the clean face's vacuum level, in eV", "methods_and_checks": ["Plane-wave PAW DFT in VASP 6.6.1, as the difference of total energies with and without a core hole, corrected on a surface for the hole's periodic images. Each functional takes the same structure, which r²SCAN+rVV10 in our DFT code relaxed, mostly from a learned potential's proposal. Each element's binding energies are tied to one measured line, so the functionals' agreement on their size shows little, and it's their changes between members that test them. The runs have a frozen core, and on our test molecules r²SCAN's 2p shifts of Al, Si, P and S were on average 6 to 7% larger than all-electron PySCF's, by up to 0.6 eV, and some metals' were off by as large a share or more. A small shift whose initial- and final-state parts nearly cancel can be off by a larger one. A member with unlike atoms of an element gives the sort that its note names. Unless the quantity names an element, that atom can be of another element from one member to the next, as the one that binds comes first. Outside metals each face has its own zero, its vacuum level, so a change of binding energy between faces includes that of their potentials, and spectra wouldn't show it as it stands. Members can differ in their site and coverage, and their own records have the known errors."], "members": [{"member": "amorphous SiO₂ with 4.1 OH per nm²", "note": "3d5/2 of In in CH3In, bonded to C, and to 2 O of the surface; its sort is unchecked against measurements", "r²SCAN": 451.77, "HSE06": 451.85, "PBEsol": 451.68}, {"member": "hydroxylated rutile SnO₂(110), with 4.7 terminal OH and 4.7 bridging OH per nm²", "note": "3d5/2 of In in CH3In, bonded to C, and to 4 O of the surface; its sort is unchecked against measurements", "r²SCAN": 450.34, "HSE06": 450.39, "PBEsol": 450.15}, {"member": "hydroxylated wurtzite ZnO(0001), with 5.6 bridging OH per nm²", "note": "3d5/2 of In in CH3In, bonded to C, and to 3 O of the surface; its own record has a doubt; its sort is unchecked against measurements", "r²SCAN": 447.65, "HSE06": 447.68, "PBEsol": 447.64}, {"member": "hydroxylated α-Al₂O₃(0001), with 15.3 bridging OH per nm²", "note": "3d5/2 of In in CH3In, bonded to C, and to 3 O of the surface; its sort is unchecked against measurements", "r²SCAN": 448.58, "HSE06": 448.6, "PBEsol": 448.55}], "agreement": {"margin": 0.1, "all methods": {"on_each_member's_sign": {"agree": 4, "disagree": 0}, "on_each_pair's_order": {"agree": 6, "disagree": 0}}, "HSE06 against r²SCAN": {"on_each_member's_sign": {"agree": 4, "disagree": 0}, "on_each_pair's_order": {"agree": 6, "disagree": 0}, "mean_difference": 0.045, "mean_absolute_difference_as_percent_of_the_mean_size": 0.0, "mean_absolute_difference_in_changes_between_members_as_percent_of_their_mean_size": 1.4}, "PBEsol against r²SCAN": {"on_each_member's_sign": {"agree": 4, "disagree": 0}, "on_each_pair's_order": {"agree": 6, "disagree": 0}, "mean_difference": -0.08, "mean_absolute_difference_as_percent_of_the_mean_size": 0.0, "mean_absolute_difference_in_changes_between_members_as_percent_of_their_mean_size": 4.2}}}, {"quantity": "C 1s binding energy from the clean face's vacuum level, in eV", "methods_and_checks": ["Plane-wave PAW DFT in VASP 6.6.1, as the difference of total energies with and without a core hole, corrected on a surface for the hole's periodic images. Each functional takes the same structure, which r²SCAN+rVV10 in our DFT code relaxed, mostly from a learned potential's proposal. Each element's binding energies are tied to one measured line, so the functionals' agreement on their size shows little, and it's their changes between members that test them. The runs have a frozen core, and on our test molecules r²SCAN's 2p shifts of Al, Si, P and S were on average 6 to 7% larger than all-electron PySCF's, by up to 0.6 eV, and some metals' were off by as large a share or more. A small shift whose initial- and final-state parts nearly cancel can be off by a larger one. A member with unlike atoms of an element gives the sort that its note names. Unless the quantity names an element, that atom can be of another element from one member to the next, as the one that binds comes first. Outside metals each face has its own zero, its vacuum level, so a change of binding energy between faces includes that of their potentials, and spectra wouldn't show it as it stands. Members can differ in their site and coverage, and their own records have the known errors."], "members": [{"member": "amorphous SiO₂ with 4.1 OH per nm²", "note": "1s of C in CH3In, bonded to 3 H and In; its sort is unchecked against measurements", "r²SCAN": 290.49, "HSE06": 290.57, "PBEsol": 290.59}, {"member": "hydroxylated rutile SnO₂(110), with 4.7 terminal OH and 4.7 bridging OH per nm²", "note": "1s of C in CH3In, bonded to 3 H and In; its sort is unchecked against measurements", "r²SCAN": 289.31, "HSE06": 289.38, "PBEsol": 289.38}, {"member": "hydroxylated wurtzite ZnO(0001), with 5.6 bridging OH per nm²", "note": "1s of C in CH3In, bonded to 3 H and In; its own record has a doubt; its sort is unchecked against measurements", "r²SCAN": 287.68, "HSE06": 287.78, "PBEsol": 287.76}, {"member": "hydroxylated α-Al₂O₃(0001), with 15.3 bridging OH per nm²", "note": "1s of C in CH3In, bonded to 3 H and In; its sort is unchecked against measurements", "r²SCAN": 288.56, "HSE06": 288.62, "PBEsol": 288.64}], "agreement": {"margin": 0.1, "all methods": {"on_each_member's_sign": {"agree": 4, "disagree": 0}, "on_each_pair's_order": {"agree": 6, "disagree": 0}}, "HSE06 against r²SCAN": {"on_each_member's_sign": {"agree": 4, "disagree": 0}, "on_each_pair's_order": {"agree": 6, "disagree": 0}, "mean_difference": 0.0775, "mean_absolute_difference_as_percent_of_the_mean_size": 0.0, "mean_absolute_difference_in_changes_between_members_as_percent_of_their_mean_size": 1.4}, "PBEsol against r²SCAN": {"on_each_member's_sign": {"agree": 4, "disagree": 0}, "on_each_pair's_order": {"agree": 6, "disagree": 0}, "mean_difference": 0.0825, "mean_absolute_difference_as_percent_of_the_mean_size": 0.0, "mean_absolute_difference_in_changes_between_members_as_percent_of_their_mean_size": 1.0}}}, {"quantity": "shift from the substrate's own line, of a surface atom that the species has changed, in eV", "methods_and_checks": ["Plane-wave PAW DFT in VASP 6.6.1, as the difference of total energies with and without a core hole, corrected on a surface for the hole's periodic images. Each functional takes the same structure, which r²SCAN+rVV10 in our DFT code relaxed, mostly from a learned potential's proposal. Each element's binding energies are tied to one measured line, so the functionals' agreement on their size shows little, and it's their changes between members that test them. The runs have a frozen core, and on our test molecules r²SCAN's 2p shifts of Al, Si, P and S were on average 6 to 7% larger than all-electron PySCF's, by up to 0.6 eV, and some metals' were off by as large a share or more. A small shift whose initial- and final-state parts nearly cancel can be off by a larger one. A member with unlike atoms of an element gives the sort that its note names. Unless the quantity names an element, that atom can be of another element from one member to the next, as the one that binds comes first. Outside metals each face has its own zero, its vacuum level, so a change of binding energy between faces includes that of their potentials, and spectra wouldn't show it as it stands. Members can differ in their site and coverage, and their own records have the known errors."], "members": [{"member": "amorphous SiO₂ with 4.1 OH per nm²", "note": "1s of surface O bonded to Si, and to In of the species; its sort is unchecked against measurements", "r²SCAN": -1.51, "HSE06": -1.49, "PBEsol": -1.39}, {"member": "hydroxylated rutile SnO₂(110), with 4.7 terminal OH and 4.7 bridging OH per nm²", "note": "1s of surface O bonded to H and Sn, and to In of the species; its sort is unchecked against measurements", "r²SCAN": 1.18, "HSE06": 1.16, "PBEsol": 1.12}, {"member": "hydroxylated wurtzite ZnO(0001), with 5.6 bridging OH per nm²", "note": "1s of surface O bonded to 3 Zn, and to In of the species; its own record has a doubt; its sort is unchecked against measurements. Its polar slab has a field that, by a PBEsol test of one ending, lowers the top's lines against the substrate's own by roughly 0.2 eV, which can be most of a shift.", "r²SCAN": -1.0, "HSE06": -0.94, "PBEsol": -0.99}, {"member": "hydroxylated α-Al₂O₃(0001), with 15.3 bridging OH per nm²", "note": "1s of surface O bonded to 2 Al, and to In of the species; its sort is unchecked against measurements", "r²SCAN": -0.65, "HSE06": -0.63, "PBEsol": -0.6}], "agreement": {"margin": 0.1, "all methods": {"on_each_member's_sign": {"agree": 4, "disagree": 0}, "on_each_pair's_order": {"agree": 6, "disagree": 0}}, "HSE06 against r²SCAN": {"on_each_member's_sign": {"agree": 4, "disagree": 0}, "on_each_pair's_order": {"agree": 6, "disagree": 0}, "mean_difference": 0.02, "mean_absolute_difference_as_percent_of_the_mean_size": 2.8, "mean_absolute_difference_in_changes_between_members_as_percent_of_their_mean_size": 2.9}, "PBEsol against r²SCAN": {"on_each_member's_sign": {"agree": 4, "disagree": 0}, "on_each_pair's_order": {"agree": 6, "disagree": 0}, "mean_difference": 0.03, "mean_absolute_difference_as_percent_of_the_mean_size": 5.5, "mean_absolute_difference_in_changes_between_members_as_percent_of_their_mean_size": 6.9}}}]}